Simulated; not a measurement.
{"formula": "C15H13Cl3EuN3O", "space_group": "P-1", "property": "effective masses", "method": {"name": "r²SCAN+rVV10 without spin–orbit coupling or phonons, as the bare bands' conductivity masses, averaged over each edge's carriers at 300 K", "program": "The DFT code and BoltzTraP2 26.3.1"}, "notes": ["A carrier's mass is the harmonic mean over directions.", "The distance to the next band is the least at one k-point, among the states within 0.1 eV of the edge.", "A density-of-states mass is that of one band with both spins which would hold as many carriers.", "Spin–orbit coupling on its heavy atoms can change the masses markedly.", "The moments are held in their order, which a real crystal may have lost at 300 K. Another order, even of nearly the same energy, can halve or double a heavy mass.", "Values are capped at 50 mₑ. A heavier mass is only rough, and the interpolation's noise can make it far too light.", "Coordinates of k are in the reciprocal axes of the conventional cell.", "The remaining notes are on the crystal's structure and ground state.", "r²SCAN puts Eu's filled 4f levels too high, which narrows the gap of a compound of divalent Eu or closes it, and its volume can be 5% too small. It also binds trivalent Eu too weakly, by about 0.6 eV for each Eu atom beyond its usual error, in our test against measurement.", "Beside the open 4f shell of trivalent Ce, Eu or Yb, the gap in r²SCAN+rVV10 usually opens at the 4f levels, and was 4 to 8 times too narrow in our tests on five oxides.", "r²SCAN+rVV10 can choose the wrong magnetic order, or give one to a crystal that really has none."], "caution": "Some of these results are doubtful; see the notes after them.", "values": {"electron_mass_mₑ": "over 50", "electron_masses_by_direction_mₑ": {"at 2° from b": 31, "at 7° from c": "over 50", "normal to the bc plane": "over 50"}, "electron_density_of_states_mass_mₑ": 10, "effective_density_of_conduction_states_at_300_K_per_cm3": 8.1e+20, "conduction_bottom_at": "Γ", "distance_to_the_next_conduction_band_of_its_spin_eV": 0.01, "distance_to_the_conduction_bottom_of_the_other_spin_eV": 2.77, "hole_mass_mₑ": 3.1, "hole_masses_by_direction_mₑ": {"at 25° from [10−1]": 1.6, "at 15° from [1−11]": 4.0, "at 14° from [111]": 15}, "hole_density_of_states_mass_mₑ": 3.4, "effective_density_of_valence_states_at_300_K_per_cm3": 1.6e+20, "valence_top_at": "zone-boundary point k = (0, 0, 0.5)", "distance_to_the_next_valence_band_of_its_spin_eV": 0.08, "distance_to_the_valence_top_of_the_other_spin_eV": 0.0}, "structure": {"cell": {"a": 9.683, "b": 9.816, "c": 10.015, "alpha": 94.79, "beta": 109.42, "gamma": 113.21}, "sites": [["N", "2i", 0.1298, 0.3565, 0.2153], ["N", "2i", 0.2043, 0.7528, 0.8854], ["N", "2i", 0.332, 0.8055, 0.6822], ["H", "2i", 0.0414, 0.9196, 0.394], ["H", "2i", 0.0456, 0.3018, 0.8548], ["H", "2i", 0.168, 1.0329, 0.5395], ["H", "2i", 0.161, 0.6819, 0.1962], ["H", "2i", 0.2038, 0.0441, 0.2218], ["H", "2i", 0.3031, 0.8092, 0.4704], ["H", "2i", 0.3108, 0.0883, 0.0299], ["H", "2i", 0.3418, 0.3902, 0.9448], ["H", "2i", 0.3576, 0.4334, 0.3807], ["H", "2i", 0.4004, 0.0982, 0.4788], ["H", "2i", 0.4091, 0.1678, 0.8943], ["H", "2i", 0.4584, 0.7563, 0.2765], ["H", "2i", 0.5069, 0.4694, 0.219], ["Eu", "2i", 0.0296, 0.7275, 0.62], ["C", "2i", 0.0431, 0.3249, 0.0702], ["C", "2i", 0.1169, 0.3336, 0.971], ["C", "2i", 0.1334, 0.7179, 0.9808], ["C", "2i", 0.2217, 0.7173, 0.123], ["C", "2i", 0.2846, 0.3841, 0.0222], ["C", "2i", 0.292, 0.4079, 0.2634], ["C", "2i", 0.3341, 0.0857, 0.2491], ["C", "2i", 0.3655, 0.7935, 0.9294], ["C", "2i", 0.375, 0.4255, 0.1715], ["C", "2i", 0.387, 0.758, 0.1677], ["C", "2i", 0.3922, 0.8316, 0.5795], ["C", "2i", 0.3949, 0.1123, 0.1418], ["C", "2i", 0.437, 0.8308, 0.8205], ["C", "2i", 0.4429, 0.1158, 0.3917], ["C", "2i", 0.4611, 0.7983, 0.071], ["O", "2i", 0.1213, 0.9257, 0.4882], ["Cl", "2i", 0.0044, 0.568, 0.3581], ["Cl", "2i", 0.0859, 1.0005, 0.7818], ["Cl", "2i", 0.2589, 0.2881, 0.5662]], "relaxed_in": "r²SCAN+rVV10", "starting_structure": "a measured one from the Crystallography Open Database"}, "ground_state": {"method": "r²SCAN+rVV10", "program": "dft", "energy_above_hull_meV_per_atom": 204, "magnetic_order": "ferromagnetic", "kind_of_order_is_decided_in_this_method": false}, "notes_on_the_results": {"notes": ["Electrons, whose edge lies at Γ: 30.8 mₑ at 2° from b, 160 at 7° from c and 900 normal to the bc plane, with a harmonic mean of 75. Their density-of-states mass, that of one band with both spins which would hold as many carriers as all their valleys do, is 10.1 mₑ. At the edge's own wavevector, the next band of its spin lies 0.06 eV higher. Among the states within 0.1 eV of the edge, that vertical distance falls to about 0.01 eV. The other spin's edge lies about 2.77 eV higher.", "The gap of these bands, 0.12 eV, is well under HSE06's, 1.78, so their edges may be other states than the real ones, or have other shapes.", "The remaining notes are on the crystal's structure and ground state.", "Its Eu has a moment of about 6 μB, which marks it as trivalent, or nearly so. The real trivalent ion has no moment in its ground state, since its orbital moment, which is left out here, cancels its spin. r²SCAN+rVV10 also puts its one empty majority-spin 4f level at or just above the Fermi level, which closes any real gap or makes it far too narrow.", "The magnetic order is undecided, since the lowest states are too close to rank with confidence."], "on_the_method": {"known_error": "We have no test on magnets or on crystals of molecules or on bands as narrow as its electrons' and holes', whose masses depend strongly on the functional, and whose real carriers often hop as small polarons."}}, "run_times": {"this_property": ["r²SCAN+rVV10 single point with band energies, 7 runs (72 atoms, 4×4×4 k-mesh, spin-polarised): from 66 s (bands at 37 k-points) to 3.7 min (bands at 284 k-points) on 16 vCPUs, summing to 14 min.", "BoltzTraP2, band interpolation and Boltzmann transport (72 atoms, 10 bands, 560 irreducible k-points): 7 s on 4 vCPUs (AMD EPYC).", "Together these used 3.9 vCPU-hours."]}}